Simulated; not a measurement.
{"formula": "C12H9ClMnN8", "space_group": "P-1", "property": "refractive index and optical absorption", "method": {"name": "r²SCAN+rVV10 by independent particles, moved to HSE06's gap, without excitons, local fields, phonons or spin–orbit coupling", "program": "dft", "known_error": "We have no test on magnets, and in our tests on 54 other crystals with direct gaps over 1.2 eV, it missed the refractive index measured below the gap by 3% on average."}, "notes": ["The onsets share the error of HSE06's gap. We have no test on such magnets, and in our tests on 44 magnetic insulators of 3d metals HSE06 missed the measured gap by 0.7 eV on average.", "The remaining notes are on the crystal's structure and ground state.", "r²SCAN makes azides too stable beside N₂. So an azide can seem stable though the real one would release energy by giving off N₂.", "Without a U, the gap in r²SCAN+rVV10 of a compound with moments on an open d shell can be several times too narrow.", "r²SCAN+rVV10 can choose the wrong magnetic order, or give one to a crystal that really has none."], "caution": "Some of these results are doubtful; see the notes after them.", "structure": {"cell": {"a": 7.851, "b": 9.488, "c": 9.789, "alpha": 72.31, "beta": 78.78, "gamma": 80.06}, "sites": [["Mn", "2i", 0.1526, 0.0727, 0.0482], ["C", "2i", -0.0009, 0.2542, 0.2623], ["C", "2i", 0.0793, 0.7061, 0.6119], ["C", "2i", 0.1098, 0.3526, 0.1511], ["C", "2i", 0.1299, 0.9621, 0.663], ["C", "2i", 0.1876, 0.8007, 0.5091], ["C", "2i", 0.2153, 0.9297, 0.5356], ["C", "2i", 0.286, 0.4205, 0.9248], ["C", "2i", 0.3123, 0.5607, 0.9319], ["C", "2i", 0.3688, 0.3733, 0.8036], ["C", "2i", 0.4209, 0.6487, 0.8225], ["C", "2i", 0.4802, 0.4592, 0.6951], ["C", "2i", 0.4945, 0.4035, 0.2946], ["N", "2i", 0.0245, 0.8731, 0.762], ["N", "2i", 0.045, 0.8615, 0.0969], ["N", "2i", 0.0628, 0.7501, 0.1943], ["N", "2i", 0.0801, 0.6421, 0.2877], ["N", "2i", 0.1812, 0.3216, 0.0319], ["N", "2i", 0.349, 0.0002, 0.191], ["N", "2i", 0.3459, 0.0191, 0.876], ["N", "2i", 0.5012, 0.9906, 0.1549], ["H", "2i", 0.0541, 0.6037, 0.5962], ["H", "2i", 0.1266, 0.4533, 0.1763], ["H", "2i", 0.1466, 0.0625, 0.687], ["H", "2i", 0.248, 0.7757, 0.4085], ["H", "2i", 0.2489, 0.6038, 0.022], ["H", "2i", 0.2983, 1.006, 0.457], ["H", "2i", 0.3444, 0.2676, 0.7952], ["H", "2i", 0.4382, 0.7574, 0.828], ["H", "2i", 0.454, 0.5795, 0.397], ["Cl", "2i", 0.3581, 0.2947, 0.4325]], "relaxed_in": "r²SCAN+rVV10", "starting_structure": "a measured one from the Crystallography Open Database"}, "values": {"refractive_index_at_long_wavelengths": 1.92, "electronic_permittivity": 3.69, "refractive_index_at_589_nm": 2.02, "refractive_index_at_589_nm_by_polarisation": {"at 39° from a": 1.74, "at 25° from b": 1.87, "at 55° from a": 2.39}, "birefringence_at_long_wavelengths": 0.52, "birefringence_at_589_nm": 0.642, "abbe_number": null, "onset_of_direct_absorption_at_1_per_μm_eV": 2.33, "onset_above_band_gap_eV": 0.13, "onset_of_direct_absorption_at_10_per_μm_eV": 3.77, "direct_absorption_at_589_nm_per_μm": 0, "efficiency_of_an_ideal_solar_cell_0.5_μm_thick_by_direct_absorption_percent": 4.8}, "ground_state": {"method": "r²SCAN+rVV10", "program": "dft", "energy_above_hull_meV_per_atom": 337, "magnetic_order": "antiferromagnetic"}, "notes_on_the_results": {"notes": ["Every transition is moved up by 1.23 eV, which makes the least direct gap 2.20 eV, as in HSE06. That is also its band gap.", "The transition across r²SCAN+rVV10's least direct gap is forbidden or nearly so: its Kane energy 2|p|²/m is under 0.01 eV. The first transition at that point whose mean Kane energy is 1 eV or more lies 1.71 eV higher.", "Some polarisation reaches 1 per μm at 2.31 eV, but from 2.81 to 3.30 eV none does, and only at 3.37 eV do they all. The first polarisation lies at 39° from a and the last at 31° from a, 31° apart. In between, the strongest absorption falls back to 0.00 per μm, at 2.94 eV.", "Up to 9 eV, the mean ε₂, smoothed by 0.1 eV, has peaks of 8.3 at 3.9 eV, 3.3 at 5.7 eV and 4.5 at 7.0 eV.", "The mean index rises by 0.0781 from 656 to 486 nm, for an Abbe number of 13.1, which doesn't count, since the crystal absorbs at or near those wavelengths.", "Sunlight (AM1.5G) offers 10.6 mA/cm² above the band gap of 2.20 eV, of which a film 500 nm thick on a mirror, with no reflection at its front, absorbs 2.8. With only the radiative loss of a perfect absorber with that gap, a film's efficiency would be 4.8%. That is as uncertain as the absorption near the edge.", "The shift exceeds the gap that it corrects, so the strength of the absorption near the edge is uncertain. Where that absorption is strong, the index is uncertain too, even at long wavelengths. In a magnet one shift for all transitions is crude, and those within an ion's own shell, which colour many such crystals, are missing. Local fields would lower the index and the absorption most for light polarised perpendicular to its chains.", "A weaker band lies below the main absorption, and the onset at 1 per μm may be either's.", "The remaining notes are on the crystal's structure and ground state.", "Its volume ends 7% smaller than in the measured structure from which it began. The calculation leaves out thermal and zero-point expansion."]}, "run_times": {"this_property": ["HSE06 single point with band energies (124 atoms, 4 k-points, bands at 3 k-points, spin-polarised): 2.8 min on 32 vCPUs (AMD EPYC).", "r²SCAN+rVV10 single point with independent-particle optics (124 atoms, 32 k-points, 572 bands, k·p interpolation between the k-points, spin-polarised): 6.9 min on 16 vCPUs (AMD EPYC).", "r²SCAN+rVV10 single point with independent-particle optics (124 atoms, 32 k-points, 1 k-point for the optics, 169 empty bands, spin-polarised): 12 min on 16 vCPUs (AMD EPYC).", "Together these used 6.6 vCPU-hours."]}}